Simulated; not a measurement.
{"formula": "Sm2O3", "space_group": "P-3m1", "property": "Bader charges", "method": {"name": "r²SCAN, with Bader's analysis of the density", "program": "our DFT code", "known_error": "In our tests on ten compounds of lanthanides with 4f in the core, our DFT code's charge on the lanthanide was 0.03 to 0.08 e higher than VASP's, and no other element's differed by more."}, "notes": ["Sites are numbered by element in the order of the structure's list, and are given only where an element's atoms differ by 0.05 e or more.", "A Bader charge is not an oxidation state: in a salt it's usually smaller, and in an alloy it also counts how the atoms share the space.", "Our own script averages the atoms' charges, and gives any maximum of the density on a bond between two like atoms of a non-metal or metalloid to those atoms.", "The remaining notes are on the crystal's structure and ground state.", "A real form can lie above another if it is made at high pressure or temperature. DFT can also misrank two forms, as r²SCAN puts rutile above anatase, and hcp Co above bcc.", "Sm is calculated as trivalent, with its 4f electrons held in the core, so their moment and levels are left out. Its PAW file is pslibrary's, regenerated with an added f projector that was set by agreement with VASP.", "Sm's empty 4f level may really lie below the conduction band, and narrow the gap.", "The gap in r²SCAN is usually too narrow, unless a real 4f level lies inside it."], "caution": "The crystal's structure or ground state is in some doubt; see the notes after the results.", "values": {"mean_charges_e": {"Sm": 2.14, "O": -1.43}, "charges_of_unlike_sites_e": {"O1": -1.48, "O2": -1.4}, "mean_basin_volumes_Å3": {"Sm": 15.5, "O": 14.1}}, "structure": {"cell": {"a": 3.777, "c": 5.941}, "sites": [["Sm", "2d", "1/3", "2/3", 0.2483], ["O", "1a", 0, 0, 0], ["O", "2d", "1/3", "2/3", 0.6456]], "relaxed_in": "r²SCAN", "starting_structure": "a calculated one from the Materials Project"}, "ground_state": {"method": "r²SCAN", "program": "our DFT code", "energy_above_hull_meV_per_atom": 18, "magnetic_order_without_4f_moments": "none"}, "notes_on_the_results": {"notes": ["The remaining notes are on the crystal's structure and ground state.", "The crystal lies 18 meV per atom above another structure of this formula, a measured one (COD 1537836) in space group Ia-3."]}, "run_times": {"this_property": ["Our DFT code, r²SCAN single point with Bader charges (5 atoms, 700 k-points): 9 s on 4 vCPUs (AMD EPYC)."]}}